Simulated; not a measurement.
{"formula": "TbMnGe", "space_group": "Pnma", "property": "magnetic moments under pressure", "method": {"name": "r²SCAN, from cells of slightly less and more volume with the shape and atoms relaxed, at 0 K", "program": "our DFT code", "known_error": "In our tests of r²SCAN on three strongly magnetic metals, the net moment's fall with pressure was within 12% of the measured one in two of them, but three times too small in YFe₂, and in 29 crystals whose d ln m/d ln V was 1 or more, another meta-GGA found no magnetic order in half, and typically differed by a factor of two in the rest; none of those tests used our PAW files with 4f in the core."}, "notes": ["r²SCAN can give V, Cr or Mn moments that are too large, or that the real metal lacks, and may then make it far too soft. In one test, on ten metals in which a third or more of the atoms were of those elements and had at least 1 μB, three bulk moduli were 24 to 43% below the measured ones, and the rest within 18%.", "The remaining notes are on the crystal's structure and ground state.", "Tb is calculated as trivalent, with its 4f electrons held in the core, so their moment and levels are left out. Its PAW file is pslibrary's, regenerated with an added f projector that was set by agreement with VASP.", "A non-collinear magnetic order, of which none was calculated, may be lower.", "r²SCAN can give a metal moments that are too large, or that the real one lacks, and can choose the wrong order.", "r²SCAN's large moments on Mn made several metals' volumes over 5% too large in our tests."], "caution": "The crystal's structure or ground state is in some doubt; see the notes after the results.", "values": {"log_moment_slope_with_log_volume": 0.51, "hydrostatic_bulk_modulus_GPa": 81.6}, "structure": {"cell": {"a": 7.116, "b": 4.149, "c": 8.156}, "sites": [["Tb", "4c", 0.0221, 0.25, 0.1757], ["Mn", "4c", 0.1398, 0.25, 0.5584], ["Ge", "4c", 0.2754, 0.25, 0.8807]], "relaxed_in": "r²SCAN", "starting_structure": "a calculated one from the Materials Project"}, "ground_state": {"method": "r²SCAN", "program": "our DFT code", "energy_above_hull_meV_per_atom": 0, "magnetic_order_without_4f_moments": "antiferromagnetic"}, "notes_on_the_results": {"notes": ["With 2% less and more volume (steps of 0.02 in ln V), and the shape and atoms relaxed, in the same magnetic order, the pressure changes by +1.70 and −1.57 GPa, which is a bulk modulus of 81.6 GPa. Each 1% of volume changes a by 0.30%, b by 0.27% and c by 0.44%.", "The integral of the spin density's size, which is 1.54 μB per atom, changes by −1.04% when squeezed and by +1.00% when stretched, so d ln m/d ln V is 0.51.", "The remaining notes are on the crystal's structure and ground state.", "Learned potentials relaxed some other structures of this formula and put them higher, and DFT didn't calculate them, so one may still be lower.", "In its magnetic order, a distortion strains the crystal by up to 0.4% and shifts atoms by up to 0.01 Å, which is averaged out in the structure that is given."]}, "run_times": {"this_property": ["Our DFT code, r²SCAN relaxation in a fixed cell, 7 runs (24 atoms, 180 k-points, spin-polarised): from 3.9 min (1 step) to 11 min (4 steps) on 16 vCPUs (Intel Xeon), summing to 52 min."]}}